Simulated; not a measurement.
{"formula": "Zr2VRh", "space_group": "P4/mmm", "property": "magnetic ground state among collinear orders", "method": {"name": "r²SCAN", "program": "dft", "known_error": "On metals of V to Ni other than oxides and halides in our tests, it told rightly whether a magnet has a net moment or is an antiferromagnet in 82 of 96, made strong magnets' net moments 14% too large on average, and gave moments to 13 of 22 that have no magnetic order. Its competing phases and elements may have used any of our builds. Put on one zero, their energies agreed within 0.13 meV per atom in nine of ten, but about one magnetic run in fifty ended in another state."}, "notes": ["The moments are spins alone, and a site's is that within a sphere whose radius is about 0.4 of its atom's shortest bond.", "Plain r²SCAN's moments in the antiferromagnetic metals that we tested were about right where the measured ones are large, but 1 to 2 μB too high where those are about 2 μB or less. Plain r²SCAN also gives moments, small or large, to many metals that have no magnetic order."], "caution": "Some of these results are doubtful; see the notes after them.", "values": {"magnetic_order": "antiferromagnetic", "kind_of_order_is_decided_in_this_method": true, "net_moment_μB_per_formula_unit": 0.0, "site_moments_μB": {"V": [2.18, -2.18], "Rh": [0.07, -0.07]}, "list_of_orders": [{"order": "the ground state's order (spins opposed in all of the V–V pairs at 3.35 Å and none at 6.49 Å)", "energy_meV_per_magnetic_atom": -57}, {"order": "spins opposed in all of the V–V pairs at 3.35 Å and half at 6.49 Å", "energy_meV_per_magnetic_atom": -49}, {"order": "spins opposed in all of the V–V pairs at 3.35 Å and all at 6.49 Å", "energy_meV_per_magnetic_atom": -48}, {"order": "spins opposed in half of the V–V pairs at 3.35 Å and all at 6.49 Å", "energy_meV_per_magnetic_atom": -3.9}, {"order": "parallel spins", "energy_meV_per_magnetic_atom": 0}]}, "structure": {"cell": {"a": 3.338, "c": 6.56}, "sites": [["Zr", "2g", 0, 0, 0.2565], ["V", "1c", 0.5, 0.5, 0], ["Rh", "1d", 0.5, 0.5, 0.5]], "relaxed_in": "r²SCAN", "starting_structure": "a calculated one from the Alexandria database"}, "ground_state": {"method": "r²SCAN", "program": "dft", "energy_above_hull_meV_per_atom": 4}, "notes_on_the_results": {"notes": ["By their coarse meshes of k-points, the list's energies can be several meV off.", "Spins are opposed in all of the V–V pairs at 3.34 Å and in none at 4.72 Å. The spins form alternating (110) layers, 2.4 Å apart.", "This is the lowest state found from eight collinear starts. The list's distances and energies, per V, are from rougher runs with fewer k-points, on the structure relaxed from parallel spins. With the two compared states relaxed and with the full k-points, this state lies 70 meV per V below parallel spins. The list leaves out further states, from −2.7 up."]}}